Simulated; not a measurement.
{"formula": "SrAg2SnS4", "space_group": "I222", "property": "spin–orbit splittings at the band edges", "method": {"name": "r²SCAN with spin–orbit coupling", "program": "dft", "known_error": "In our tests on 11 semiconductors with no atom heavier than tellurium, r²SCAN's split-off energies were typically 5% under the measured ones (in Carrier and Wei, arXiv:cond-mat/0403409), while its gaps are usually too narrow, and its spin splittings have had only one test against measurement (Sakano et al., arXiv:1205.3005)."}, "notes": ["The bands, and so the gap, were made self-consistent with spin–orbit coupling, with no atom moved.", "Coordinates of k are in the reciprocal axes of the conventional cell.", "The remaining notes are on the crystal's structure and ground state.", "r²SCAN puts Cu's and Ag's filled d levels too high, so such a compound's gap is typically 0.6 to 1.1 eV too narrow, and can close."], "values": {"r²SCAN_gap_without_the_coupling_eV": 0.57, "r²SCAN_gap_with_the_coupling_eV": 0.57, "valence_top_at": "zone-boundary point k = (0, 0, 1)", "conduction_bottom_at": "Γ", "valence_spin_splitting_meV": 0, "valence_spin_splitting_coefficient_α_eV_Å": "under 0.05", "conduction_spin_splitting_meV": 0, "conduction_spin_splitting_coefficient_α_eV_Å": "under 0.05"}, "structure": {"cell": {"a": 6.9, "b": 7.125, "c": 7.824}, "sites": [["Ag", "4i", 0, 0, 0.3083], ["Sr", "2b", 0.5, 0, 0], ["Sn", "2d", 0, 0.5, 0], ["S", "8k", 0.202, 0.306, 0.8227]], "relaxed_in": "r²SCAN", "starting_structure": "a calculated one, made by putting other elements into a structure from the Materials Project or the Crystallography Open Database and relaxing it with the learned potential PET-OMat"}, "ground_state": {"method": "r²SCAN", "program": "dft", "energy_above_hull_meV_per_atom": 0, "magnetic_order": "none"}, "notes_on_the_results": {"notes": ["Without the coupling, neither edge is a threefold level that lies clear of the other bands, so no split-off energy is given.", "Spins at the valence edge: the band's two branches lie within 1 meV of each other. Near the zone-boundary point k = (0, 0, 1) they have no splitting that is linear in k, or one with a coefficient under 0.05 eV Å. The fit gives about 0.042, which is too small to be resolved here.", "Spins at the conduction edge: the band's two branches lie within 1 meV of each other. Near Γ they have no splitting that is linear in k, or one with a coefficient under 0.05 eV Å. The fit gives about 0.013, which is too small to be resolved here."]}, "run_times": {"this_property": ["r²SCAN+SOC single point with band energies (8 atoms, 96 k-points, with a search for the band edges over many further k-points): 26 s on 16 vCPUs (AMD EPYC)."]}}